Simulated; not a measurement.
{"formula": "Sr3Ce2PaN6", "space_group": "C2/m", "property": "plasma frequency and Fermi velocity", "method": {"name": "r²SCAN", "program": "The DFT code and BoltzTraP2 26.3.1", "known_error": "In our tests on 28 metals, its plasma frequencies missed the measured ones by 13% in the median and were mostly too high, most of all in the magnets Fe and FeSn, at 1.7 and 2.6 times the measured."}, "notes": ["BoltzTraP2 interpolated the bands from 706 irreducible k-points. The sums over the Fermi surface are at 300 K, without spin–orbit coupling. The plasma frequency is Drude's, unscreened. All electrons are taken to have one mean free path λ, which isn't calculated. Correlations that make electrons heavier are left out.", "In reality an actinide's 5f bands are much changed by spin–orbit coupling and by correlation, which are left out, so these figures are only a rough guide wherever those bands reach the Fermi level.", "These are the figures of the magnetic order that is given, and can change much with that order.", "Where Ce's 4f states lie at the Fermi level, their correlation can make the real velocity and plasma frequency far lower.", "The remaining notes are on the crystal's structure and ground state.", "Few compounds of Pa have been made, so a missing competing phase is likelier than usual.", "r²SCAN leaves the 4f electron of trivalent Ce at the Fermi level, which can make an insulator a metal. A partly filled 4f shell has several states in r²SCAN, and a calculation can end in one that is up to 0.1 eV per atom above the lowest.", "r²SCAN can give a metal moments that are too large, or that the real one lacks, and can choose the wrong order."], "caution": "The crystal's structure or ground state is in some doubt; see the notes after the results.", "values": {"plasma_frequency_eV": 0.55, "rms_fermi_velocity_1e5_m_per_s": 0.54, "resistivity_times_mean_free_path_1e-16_ohm_m2": 97.7, "lowest_plasma_frequency_eV": 0.54, "highest_plasma_frequency_eV": 0.57, "resistivity_times_mean_free_path_along_best_axis_1e-16_ohm_m2": 91.0, "resistivity_times_mean_free_path_along_worst_axis_1e-16_ohm_m2": 105, "spin_polarisation_of_current_percent": 96}, "structure": {"cell": {"a": 6.313, "b": 10.931, "c": 6.358, "beta": 109.35}, "sites": [["Sr", "2a", 0, 0, 0], ["Sr", "4g", 0, 0.3331, 0], ["Ce", "4h", 0, 0.1666, 0.5], ["Pa", "2d", 0, 0.5, 0.5], ["N", "4i", 0.2522, 0, 0.7058], ["N", "8j", 0.2271, 0.3418, 0.7068]], "relaxed_in": "r²SCAN", "starting_structure": "a calculated one from the Alexandria database"}, "ground_state": {"method": "r²SCAN", "program": "dft", "energy_above_hull_meV_per_atom": 0, "magnetic_order": "ferromagnetic", "kind_of_order_is_decided_in_this_method": false}, "notes_on_the_results": {"notes": ["The plasma frequency is 0.57 eV at 6° from a and 0.54 across that direction, with a root mean square of 0.55.", "The resistivity times λ is 91.0 × 10⁻¹⁶ Ω m² along [10−1], 98.4 along b and 105 along [101], with a harmonic mean of 97.7.", "The mean plasma frequency is 0.54 eV for the majority spin and 0.08 eV for the minority spin, which add in squares. In these sums the two spins have 0.69 and 0.00 states per eV and atom. With one relaxation time, the current's spin polarisation is 96%, in favour of the majority spin.", "The remaining notes are on the crystal's structure and ground state.", "The magnetic order is undecided, since the lowest states are too close to rank with confidence.", "The ground state's Fermi level lies about 0.2 eV above a gap of about 1.2 eV, with 1 electron between them for every 12 atoms. DFT can miss strong correlation in the 5f bands of protactinium, so the real states at the Fermi level may be quite different."]}, "run_times": {"this_property": ["r²SCAN single point with band energies, 5 runs (12 atoms, 8×8×8 k-mesh, spin-polarised): from 55 s (bands at 286 k-points) to 81 s (bands at 706 k-points) on 16 vCPUs (Intel Xeon), summing to 5.6 min.", "BoltzTraP2, band interpolation and Boltzmann transport, 3 runs (12 atoms, 6 bands): from 3 s (109 irreducible k-points) to 5 s (706 irreducible k-points) on 4 vCPUs (Intel Xeon), summing to 11 s.", "Together these used 91 vCPU-minutes."]}}